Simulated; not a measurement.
{"material": "amorphous SiO₂/largely crystalline HfO₂ with an oxide layer of 75% Sn and 25% Li", "family": "dipole layers between amorphous silica and largely crystalline hafnia", "design": {"dopant": "Sn", "codopant": "Li", "share": 25}, "added_cations_1e14_per_cm2": {"Li": 1.81, "Sn": 5.44}, "method": "Learned potentials made this structure. NEP89 quenched the two films, and PET-MAD relaxed them, and then, with every mass set to 25 u, melted the middle of the stack at 5000 K, held it at 3200 K for 4.5 ps, cooled it to 1400 K in 9 ps and then to 100 K, and relaxed it. r²SCAN at 500 eV (PAW, Γ point, dipole correction) then relaxed it for up to 12 steps, towards 0.12 eV/Å. Atoms tagged 0 stayed where the potentials put them, and those tagged 2 moved as one body. The undoped stacks' and crystalline oxides' values were calculated beforehand in the DFT code, with the same PAW files. A threshold shift is the vacuum step of a blank, which is the same stack with a layer of HfO₂, less this stack's.", "check_against_measurements": "This method missed its check: for six elements, differences between mean shifts were 0.32 V off, where 0.25 was allowed and predicting no change gives 0.44. That supports a large change's direction, and not its size. The other quantities are unchecked. No measured shift was compared for Li. No measured shift was compared for Sn.", "limits": "There is no silicon channel, gate metal or fixed charge, and the layer was put at the interface by hand. The potentials have no explicit long-range electrostatics. PET-MAD's energies favour large dipoles more than r²SCAN's do, so it probably exaggerates differences between layers. The slab's free faces can set its gap. The melt's height is fixed by an assumed volume for each oxide, which the added thickness mostly repeats.", "note": "This is one small glass. Its step scatters from glass to glass by 0.6 to 1.2 V, depending on the layer, so only the mean of many is a prediction. A state's shares are as the DFT code divides it among the atoms, and another division would give other shares.", "zero_of_the_shifts": "The blank only adds HfO₂ to HfO₂, which should shift nothing, yet its vacuum step lies 0.26 ± 0.05 V from that of the stack with no layer, for an unknown cause. So the zero of these shifts is unsure by about that much, and those from the blank were mostly more negative than the measured ones.", "threshold_shift_of_all_cells_V": {"mean": -0.307, "standard_error": 0.076, "cells": 122, "mean_from_the_stack_with_no_layer": -0.059}, "r2SCAN": {"vacuum_step_hafnia_less_silica_eV": -1.099, "slab_gap_eV": 3.139, "highest_filled_state_shares": {"O": 0.95, "Si": 0.0, "Hf": 0.05, "Sn": 0.0, "Li": 0.0}, "lowest_empty_state_shares": {"O": 0.6, "Si": 0.03, "Hf": 0.08, "Sn": 0.3, "Li": 0.01}, "threshold_shift_V": -0.421, "largest_force_left_eV_per_angstrom": 0.114, "dopants": {"Li": {"effective_coordination_number": 3.3, "oxygen_bond_angstrom": 2.01, "share_of_its_oxygens_on_Si": 0.25, "share_of_its_oxygens_on_Hf": 0.88}, "Sn": {"effective_coordination_number": 4.86, "oxygen_bond_angstrom": 2.017, "share_of_its_oxygens_on_Si": 0.31, "share_of_its_oxygens_on_Hf": 0.73}}, "Si_O_Si_bridges": 43, "oxygens_on_one_Si": 10, "O_O_bonds": 0}, "structure_from_the_learned_potentials": {"cell_angstrom": [10.5, 10.5, 29.0], "elements": "O Si O Si O O O Si O O Si Si O O Si Si O Si O Si O O O O O O Si O O Si Si O Si O O O O O O O O O Si O Si Si Si Si O O O O O O O O Si Si O O O O Si Si O O Si O O O O Si O O Hf O Hf O O O O O O O Hf Hf O Hf O O O O O O O O O O O Hf O Hf O O O Hf Hf O Hf O Hf O O O O Hf O O O O O Hf Hf Hf O Hf O Hf O O O O O Hf Hf O Hf Hf Hf O Hf O Hf O Sn O Li Sn Li Sn O O Sn O O O O O O O O Sn O Sn O", "tags": "100110101110011100010110001110011100100000011001011110001000101100111110121121111111111222122111222222212111222122212121222111112221211222211122111111111111111111111", "positions_angstrom": [[6.192, 1.059, 12.202], [8.084, 5.656, 6.627], [2.458, 1.23, 7.823], [2.303, 0.729, 11.532], [4.187, 6.42, 9.998], [4.621, 7.228, 5.532], [2.216, 3.212, 9.937], [8.967, 0.831, 7.211], [9.254, 9.065, 15.253], [5.533, 6.115, 12.197], [1.737, 3.509, 11.5], [7.81, 8.662, 6.828], [7.625, 8.585, 8.461], [8.75, 7.13, 10.658], [4.925, 7.254, 11.204], [6.715, 9.312, 9.604], [8.011, 5.58, 8.255], [2.859, 3.557, 5.794], [8.404, 7.239, 6.3], [9.941, 8.008, 11.363], [5.014, 1.647, 7.27], [8.163, 3.782, 15.454], [0.171, 3.757, 11.779], [6.356, 9.006, 6.196], [0.539, 3.223, 7.991], [4.599, 8.04, 7.995], [5.133, 1.79, 11.22], [8.771, 4.565, 10.357], [9.566, 8.111, 12.958], [5.016, 5.669, 5.946], [3.93, 6.607, 8.421], [7.594, 10.391, 10.462], [1.194, 7.396, 9.302], [2.526, 4.759, 12.14], [9.648, 1.973, 6.262], [4.716, 5.544, 7.524], [3.84, 0.81, 11.026], [10.43, 6.488, 8.979], [6.643, 5.344, 5.862], [5.637, 10.237, 8.785], [2.336, 6.854, 8.179], [2.965, 3.714, 7.405], [6.07, 1.26, 8.416], [8.516, 2.222, 11.628], [8.478, 9.084, 13.834], [10.417, 3.417, 6.473], [4.815, 8.59, 6.466], [8.325, 5.126, 14.558], [9.85, 0.458, 8.506], [1.268, 0.759, 10.282], [8.424, 0.002, 13.059], [2.039, 2.126, 12.359], [0.94, 7.397, 10.99], [3.967, 4.629, 5.199], [7.546, 1.38, 7.769], [0.984, 8.976, 9.071], [7.734, 0.798, 11.821], [3.644, 0.997, 6.681], [3.87, 9.921, 6.251], [9.304, 4.615, 6.242], [4.819, 3.172, 11.92], [1.226, 3.705, 5.49], [8.977, 5.941, 9.532], [9.056, 3.771, 11.734], [8.76, 9.914, 6.423], [3.258, 1.998, 5.434], [0.201, 10.234, 9.649], [6.053, 8.233, 10.588], [5.822, 2.123, 9.768], [1.743, 4.307, 15.593], [1.884, 10.077, 12.572], [2.073, 2.758, 8.358], [5.458, 5.442, 19.925], [3.251, 9.155, 21.979], [6.251, 3.858, 16.086], [5.381, 4.278, 17.807], [1.498, 8.04, 22.265], [1.218, 8.152, 20.208], [4.924, 0.217, 19.688], [9.506, 6.117, 14.885], [1.064, 6.718, 16.64], [4.179, 7.517, 15.156], [8.517, 8.194, 20.131], [7.285, 2.721, 17.77], [3.294, 1.402, 19.584], [3.759, 4.718, 19.13], [5.562, 9.699, 16.518], [10.249, 0.127, 23.368], [8.498, 4.225, 23.794], [4.997, 4.224, 23.801], [3.563, 0.466, 17.657], [8.5, 1.419, 23.743], [1.501, 9.479, 23.791], [6.29, 7.61, 17.7], [1.485, 0.323, 19.3], [4.044, 10.277, 14.163], [10.248, 9.155, 21.978], [8.498, 9.477, 23.794], [4.998, 6.668, 23.744], [3.25, 5.375, 23.37], [10.246, 1.378, 21.783], [3.251, 0.124, 23.37], [1.496, 6.669, 23.737], [1.608, 5.45, 19.475], [1.495, 1.42, 23.74], [1.573, 10.249, 17.151], [10.281, 9.6, 19.778], [10.301, 3.585, 18.026], [6.749, 0.125, 23.37], [3.251, 3.905, 21.979], [8.497, 2.789, 22.268], [5.237, 8.107, 20.055], [6.745, 3.906, 21.98], [3.25, 1.378, 21.788], [4.999, 9.476, 23.797], [10.489, 4.326, 19.881], [6.743, 6.629, 21.788], [8.056, 5.352, 19.282], [6.746, 9.156, 21.978], [3.341, 6.024, 17.669], [10.248, 6.627, 21.784], [8.497, 8.04, 22.267], [6.747, 5.374, 23.372], [1.657, 7.246, 18.473], [4.793, 2.922, 20.081], [1.448, 2.928, 16.845], [6.989, 8.495, 14.045], [2.98, 8.726, 13.669], [1.502, 4.227, 23.793], [3.25, 6.628, 21.786], [5.002, 1.419, 23.746], [0.24, 8.86, 17.958], [8.5, 6.666, 23.738], [6.724, 3.838, 19.45], [6.917, 6.991, 19.59], [10.25, 3.903, 21.978], [4.999, 8.038, 22.269], [1.5, 2.789, 22.266], [10.25, 5.375, 23.367], [1.342, 2.95, 20.237], [4.788, 9.2, 18.397], [2.308, 1.403, 15.776], [4.998, 2.788, 22.27], [6.747, 1.38, 21.786], [9.057, 1.94, 18.214], [8.399, 4.59, 12.99], [1.652, 0.906, 14.054], [0.19, 7.672, 15.123], [6.801, 0.108, 20.37], [2.849, 5.959, 15.655], [5.516, 2.226, 15.401], [1.848, 6.98, 14.126], [6.103, 7.785, 15.664], [3.85, 8.092, 12.037], [2.922, 3.023, 18.196], [4.384, 4.74, 14.861], [8.627, 2.986, 20.1], [1.544, 9.294, 15.353], [6.86, 5.822, 15.143], [0.076, 1.247, 17.023], [8.735, 0.288, 19.216], [4.379, 0.738, 15.786], [2.937, 8.65, 17.937], [4.334, 4.739, 12.882], [9.889, 9.555, 10.872]]}, "structure_after_r2SCAN": {"cell_angstrom": [10.5, 10.5, 29.0], "elements": "O Si O Si O O O Si O O Si Si O O Si Si O Si O Si O O O O O O Si O O Si Si O Si O O O O O O O O O Si O Si Si Si Si O O O O O O O O Si Si O O O O Si Si O O Si O O O O Si O O Hf O Hf O O O O O O O Hf Hf O Hf O O O O O O O O O O O Hf O Hf O O O Hf Hf O Hf O Hf O O O O Hf O O O O O Hf Hf Hf O Hf O Hf O O O O O Hf Hf O Hf Hf Hf O Hf O Hf O Sn O Li Sn Li Sn O O Sn O O O O O O O O Sn O Sn O", "tags": "100110101110011100010110001110011100100000011001011110001000101100111110121121111111111222122111222222212111222122212121222111112221211222211122111111111111111111111", "positions_angstrom": [[6.234, 1.014, 12.204], [8.084, 5.656, 6.627], [2.458, 1.23, 7.823], [2.353, 0.688, 11.477], [4.237, 6.35, 9.969], [4.621, 7.228, 5.532], [2.256, 3.188, 9.928], [8.967, 0.831, 7.211], [9.303, 8.944, 15.238], [5.637, 6.049, 12.121], [1.799, 3.459, 11.498], [7.81, 8.662, 6.828], [7.625, 8.585, 8.461], [8.79, 7.045, 10.706], [5.002, 7.186, 11.147], [6.721, 9.311, 9.595], [8.011, 5.58, 8.255], [2.859, 3.557, 5.794], [8.404, 7.239, 6.3], [9.997, 7.96, 11.338], [5.014, 1.647, 7.27], [8.346, 3.711, 15.326], [0.234, 3.679, 11.764], [6.356, 9.006, 6.196], [0.539, 3.223, 7.991], [4.599, 8.04, 7.995], [5.179, 1.734, 11.209], [8.868, 4.477, 10.274], [9.716, 8.098, 12.942], [5.016, 5.669, 5.946], [3.93, 6.607, 8.421], [7.612, 10.364, 10.459], [1.2, 7.396, 9.282], [2.582, 4.719, 12.123], [9.648, 1.973, 6.262], [4.716, 5.544, 7.524], [3.886, 0.766, 10.962], [10.43, 6.488, 8.979], [6.643, 5.344, 5.862], [5.637, 10.237, 8.785], [2.336, 6.854, 8.179], [2.965, 3.714, 7.405], [6.07, 1.26, 8.416], [8.571, 2.162, 11.592], [8.586, 9.029, 13.791], [10.417, 3.417, 6.473], [4.815, 8.59, 6.466], [8.474, 5.066, 14.449], [9.85, 0.458, 8.506], [1.267, 0.752, 10.271], [8.498, -0.032, 13.052], [2.111, 2.069, 12.338], [0.998, 7.372, 10.962], [3.967, 4.629, 5.199], [7.546, 1.38, 7.769], [0.984, 8.976, 9.071], [7.778, 0.752, 11.822], [3.644, 0.997, 6.681], [3.87, 9.921, 6.251], [9.304, 4.615, 6.242], [4.843, 3.093, 11.934], [1.226, 3.705, 5.49], [8.998, 5.902, 9.527], [9.126, 3.702, 11.666], [8.76, 9.914, 6.423], [3.258, 1.998, 5.434], [0.197, 10.228, 9.645], [6.108, 8.183, 10.547], [5.863, 2.118, 9.771], [1.921, 4.246, 15.395], [1.951, 10.01, 12.487], [2.073, 2.758, 8.358], [5.667, 5.426, 19.744], [3.494, 9.146, 21.776], [6.424, 3.78, 15.939], [5.595, 4.233, 17.654], [1.741, 8.032, 22.061], [1.467, 8.164, 20.015], [5.162, 0.198, 19.485], [9.676, 6.03, 14.76], [1.217, 6.644, 16.528], [4.32, 7.452, 15.008], [8.749, 8.18, 19.927], [7.477, 2.652, 17.607], [3.527, 1.378, 19.38], [3.963, 4.672, 18.992], [5.769, 9.638, 16.305], [10.492, 0.119, 23.164], [8.74, 4.217, 23.59], [5.239, 4.216, 23.597], [3.791, 0.419, 17.463], [8.743, 1.411, 23.539], [1.744, 9.471, 23.588], [6.474, 7.565, 17.521], [1.7, 0.308, 19.078], [4.194, 10.182, 14.002], [10.491, 9.146, 21.774], [8.74, 9.468, 23.59], [5.241, 6.659, 23.54], [3.493, 5.366, 23.166], [10.488, 1.369, 21.579], [3.494, 0.116, 23.166], [1.738, 6.66, 23.533], [1.839, 5.431, 19.323], [1.737, 1.412, 23.536], [1.778, 10.221, 16.994], [10.466, 9.554, 19.587], [10.537, 3.548, 17.834], [6.992, 0.117, 23.166], [3.494, 3.897, 21.775], [8.74, 2.781, 22.064], [5.469, 8.101, 19.866], [6.988, 3.898, 21.776], [3.493, 1.37, 21.584], [5.242, 9.467, 23.593], [10.743, 4.274, 19.686], [6.986, 6.62, 21.584], [8.249, 5.335, 19.056], [6.989, 9.148, 21.774], [3.545, 5.972, 17.513], [10.491, 6.619, 21.58], [8.74, 8.032, 22.064], [6.99, 5.366, 23.168], [1.889, 7.224, 18.312], [5.011, 2.894, 19.891], [1.667, 2.877, 16.654], [7.113, 8.387, 13.878], [3.063, 8.663, 13.57], [1.744, 4.218, 23.59], [3.493, 6.62, 21.582], [5.245, 1.41, 23.542], [0.452, 8.813, 17.78], [8.743, 6.658, 23.534], [6.941, 3.824, 19.265], [7.128, 6.968, 19.401], [10.492, 3.895, 21.775], [5.241, 8.03, 22.065], [1.743, 2.781, 22.062], [10.492, 5.366, 23.163], [1.618, 2.923, 20.03], [5.016, 9.174, 18.201], [2.5, 1.331, 15.605], [5.24, 2.779, 22.066], [6.99, 1.372, 21.582], [9.269, 1.918, 18.015], [8.464, 4.557, 12.882], [1.673, 0.79, 13.978], [0.305, 7.611, 15.04], [7.032, 0.103, 20.161], [2.999, 5.907, 15.532], [5.704, 2.156, 15.224], [1.968, 6.916, 14.031], [6.247, 7.7, 15.501], [3.909, 8.008, 11.952], [3.151, 2.992, 17.984], [4.55, 4.683, 14.771], [8.87, 2.975, 19.895], [1.621, 9.248, 15.19], [7.025, 5.76, 15.037], [0.266, 1.21, 16.82], [8.954, 0.276, 19.028], [4.572, 0.669, 15.587], [3.168, 8.607, 17.738], [4.407, 4.709, 12.808], [9.885, 9.505, 10.843]]}, "run_times": ["melt and quench of 2 cells with the learned potential PET-MAD, 64 runs (165 atoms): 2,043 to 7,352 s each on 4 vCPUs (AMD EPYC, Intel Xeon).", "r²SCAN relaxation, 126 runs (165 atoms): 115 to 735 s each on 16 vCPUs (AMD EPYC, Intel Xeon).", "HSE06 single point, 3 runs (165 atoms): 440 to 572 s each on 16 vCPUs (AMD EPYC)."]}